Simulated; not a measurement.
{"formula": "Ag3AsO4", "space_group": "P-43n", "property": "effective masses", "method": {"name": "r²SCAN without spin–orbit coupling or phonons, as the bare bands' conductivity masses, averaged over each edge's carriers at 300 K", "program": "The DFT code and BoltzTraP2 26.3.1", "known_error": "Our tests don't cover masses that fail their checks, or that are from a gap under 0.1 eV."}, "notes": ["Carrier masses, by BoltzTraP2 on the DFT code's bands in r²SCAN without spin–orbit coupling, whose gap is 0.09 eV. They are averaged over the carriers in all of a band edge's valleys at 300 K, with one relaxation time. The figures in these notes are only a guide, and aren't given as values.", "The remaining notes are on the crystal's structure and ground state.", "A real form can lie above another if it is made at high pressure or temperature. DFT can also misrank two forms, as r²SCAN puts rutile above anatase, and hcp Co above bcc.", "r²SCAN puts Cu's and Ag's filled d levels too high, so such a compound's gap is typically 0.8 to 1.5 eV too narrow, and can close."], "caution": "Some of these results are doubtful; see the notes after them.", "structure": {"cell": {"a": 6.139}, "sites": [["Ag", "6c", 0.25, 0.5, 0], ["As", "2a", 0, 0, 0], ["O", "8e", 0.1601, 0.1601, 0.1601]], "relaxed_in": "r²SCAN", "starting_structure": "a calculated one from the Materials Project"}, "values": {"electron_mass_mₑ": null, "hole_mass_mₑ": null}, "ground_state": {"method": "r²SCAN", "program": "dft", "energy_above_hull_meV_per_atom": 9, "magnetic_order": "none"}, "notes_on_the_results": {"notes": ["Electrons, whose edge lies at Γ: 0.28 mₑ in all directions. Their density-of-states mass, with all bands and valleys, is 0.27 mₑ. At the edge's own wavevector, the next band lies 4.54 eV higher. Among the states within 0.1 eV of the edge, that vertical distance falls to about 4.29 eV.", "Holes, whose edge lies at M: 1.87 mₑ in all directions. Their density-of-states mass, with all bands and valleys, is 4.05 mₑ. At the edge's own wavevector, the next band lies 0.32 eV lower. Among the states within 0.1 eV of the edge, that vertical distance falls to about 0.22 eV.", "With a gap under 0.1 eV the masses are unsure, since a slight error in the levels could close it, or change a light mass greatly.", "The remaining notes are on the crystal's structure and ground state.", "The crystal lies 9 meV per atom above another structure of this formula, one built by analogy with a form of Ag₃VO₄, in space group C2/c."]}, "run_times": {"this_property": ["r²SCAN single point with band energies, 3 runs (16 atoms, 256 k-points): from 13 s to 29 s (both of those: bands at 19 k-points) on 4 vCPUs (AMD EPYC), summing to 68 s.", "r²SCAN single point with band energies, 4 runs (16 atoms, 256 k-points): from 19 s (bands at 102 k-points) to 79 s (bands at 320 k-points) on 16 vCPUs, summing to 3.6 min.", "BoltzTraP2, band interpolation and Boltzmann transport (16 atoms, 5 bands, 288 irreducible k-points): 8 s on 4 vCPUs (AMD EPYC).", "Together these used 63 vCPU-minutes."]}}